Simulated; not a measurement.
{"formula": "Sc2CoCu", "space_group": "Fm-3m", "property": "plasma frequency and Fermi velocity", "method": {"name": "r²SCAN", "program": "The DFT code and BoltzTraP2 26.3.1", "known_error": "In our tests on 28 metals, its plasma frequencies missed the measured ones by 13% in the median and were mostly too high, most of all in the magnets Fe and FeSn, at 1.7 and 2.6 times the measured."}, "notes": ["BoltzTraP2 interpolated the bands from 528 irreducible k-points. The sums over the Fermi surface are at 300 K, without spin–orbit coupling, averaged over magnetic domains. The plasma frequency is Drude's, unscreened. All electrons are taken to have one mean free path λ, which isn't calculated. Correlations that make electrons heavier are left out.", "These are the figures of the magnetic order that is given, and can change much with that order.", "The remaining notes are on the crystal's structure and ground state.", "r²SCAN puts the magnetic metals Cr, Fe and Co too low in energy beside many of their compounds, so one that has been made can seem unstable, most of all where that element is among its competing phases.", "r²SCAN can give a metal moments that are too large, or that the real one lacks, and can choose the wrong order."], "caution": "The crystal's structure or ground state is in some doubt; see the notes after the results.", "structure": {"cell": {"a": 6.393}, "sites": [["Sc", "8c", 0.25, 0.25, 0.25], ["Co", "4a", 0, 0, 0], ["Cu", "4b", 0.5, 0.5, 0.5]], "relaxed_in": "r²SCAN", "starting_structure": "a calculated one from the Materials Project"}, "values": {"plasma_frequency_eV": 3.33, "rms_fermi_velocity_1e5_m_per_s": 3.65, "resistivity_times_mean_free_path_1e-16_ohm_m2": 17.4}, "ground_state": {"method": "r²SCAN", "program": "dft", "energy_above_hull_meV_per_atom": 40, "magnetic_order": "antiferromagnetic"}, "notes_on_the_results": {"notes": ["On their own k-mesh, these sums have 0.52 states per eV and atom at the Fermi level.", "The remaining notes are on the crystal's structure and ground state.", "The crystal lies 40 meV per atom above another structure of this formula, one from Alexandria in space group P4/mmm.", "In its magnetic order, a distortion strains the crystal by up to 1.9%, which is averaged out in the structure that is given."]}, "run_times": {"this_property": ["r²SCAN single point with band energies, 8 runs (16 atoms, 864 k-points, spin-polarised): from 56 s (bands at 89 k-points) to 2.9 min (bands at 320 k-points) on 16 vCPUs (Intel Xeon), summing to 13 min.", "BoltzTraP2, band interpolation and Boltzmann transport, 4 runs (16 atoms, 20 bands): from 4 s (38 irreducible k-points) to 8 s (528 irreducible k-points) on 4 vCPUs (AMD EPYC), summing to 25 s.", "Together these used 3.5 vCPU-hours."]}}